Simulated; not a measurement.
{"formula": "Cr2(PO4)Br", "space_group": "P2_1/c", "property": "refractive index and optical absorption", "method": {"name": "r²SCAN+U by independent particles, moved to HSE06's gap, without excitons, local fields, phonons or spin–orbit coupling", "program": "dft", "known_error": "We have no test on magnets, and in our tests on 54 other crystals with direct gaps over 1.2 eV, it missed the refractive index measured below the gap by 3% on average."}, "notes": ["In a magnet one shift for all transitions is crude, and those within an ion's own shell, which colour many such crystals, are missing. Its magnetic order, with its orbitals, has less symmetry than the given structure, and so adds to any difference between polarisations. Domains, or warmth, would average that part out.", "The onsets share the error of HSE06's gap. In our tests on 44 magnetic insulators of 3d metals, HSE06 missed the measured gap, mostly an edge of absorption, by 0.7 eV on average, and was usually too wide.", "The remaining notes are on the crystal's structure and ground state.", "In our tests on oxides, the gap in r²SCAN with a U missed measured ones by 0.5 eV on average, and was about as often too wide as too narrow.", "r²SCAN+U can choose the wrong magnetic order, or give one to a crystal that really has none."], "values": {"refractive_index_at_long_wavelengths": 1.82, "electronic_permittivity": 3.31, "refractive_index_at_589_nm": 1.85, "refractive_index_at_589_nm_by_polarisation": {"at 5° from a": 1.8, "nearly perpendicular to the ab plane": 1.86, "along b": 1.88}, "birefringence_at_long_wavelengths": 0.072, "birefringence_at_589_nm": 0.081, "abbe_number": 37, "onset_of_direct_absorption_at_1_per_μm_eV": 3.59, "onset_above_band_gap_eV": 0.03, "onset_of_direct_absorption_at_10_per_μm_eV": 5.62, "direct_absorption_at_589_nm_per_μm": 0, "efficiency_of_an_ideal_solar_cell_0.5_μm_thick_by_direct_absorption_percent": 0.7}, "structure": {"cell": {"a": 6.405, "b": 11.63, "c": 6.228, "beta": 90.7}, "sites": [["Cr", "4e", 0.031, 0.103, 0.1529], ["Cr", "4e", 0.3569, 0.6125, 0.9952], ["P", "4e", 0.1435, 0.1284, 0.634], ["O", "4e", 0.0418, 0.6164, 0.0298], ["O", "4e", 0.0853, 0.0612, 0.8396], ["O", "4e", 0.189, 0.2519, 0.6813], ["O", "4e", 0.3346, 0.0665, 0.5311], ["Br", "4e", 0.3742, 0.6658, 0.5018]], "relaxed_in": "r²SCAN+U (U = 1 eV on Cr)", "starting_structure": "a calculated one from the Materials Project"}, "ground_state": {"method": "r²SCAN+U", "program": "dft", "energy_above_hull_meV_per_atom": 12, "magnetic_order": "antiferromagnetic"}, "notes_on_the_results": {"notes": ["Every transition is moved up by 1.62 eV, which makes the least direct gap 3.58 eV, as in HSE06. That is also its band gap, to within 0.02 eV.", "The transition across r²SCAN+U's least direct gap is weak: its Kane energy 2|p|²/m is 0.02 eV, as a mean over polarisations. No transition at that point up to 3.0 eV higher has a mean Kane energy of 1 eV.", "Some polarisation reaches 1 per μm at 3.58 eV, and each has done so by 3.92 eV. But they don't all reach it at once until 4.68 eV.", "Up to 11 eV, the mean ε₂, smoothed by 0.1 eV, has a peak of 3.5 at 8.8 eV."]}, "run_times": {"this_property": ["HSE06 single point with band energies (64 atoms, 4 k-points, bands at 6 k-points, spin-polarised): 1.9 min on 32 vCPUs (AMD EPYC).", "r²SCAN+U single point with independent-particle optics (64 atoms, 48 k-points, 24-point k-mesh for the optics, 531 bands, k·p interpolation between the k-points, spin-polarised): 7.5 min on 16 vCPUs (AMD EPYC).", "r²SCAN+U single point with independent-particle optics (64 atoms, 48 k-points, 1 k-point for the optics, 171 empty bands, spin-polarised): 8.4 min on 16 vCPUs (AMD EPYC).", "Together these used 5.2 vCPU-hours."]}}